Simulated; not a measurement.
{"material": "amorphous Y₀.₅Zr₀.₅O₁.₂₇N₀.₃₂ on GaN", "family": "amorphous insulators on GaN and silicon carbide", "design": {"channel": "GaN", "host": "Zr", "guest": "Y", "share": 0.5, "nitrogen": 0.2}, "what": "one cell of amorphous Y₀.₅Zr₀.₅O₁.₂₇N₀.₃₂", "formula": "Y19Zr19N11O50", "method": "Quenched from the melt with the learned potential PET-MAD, which also gave the vibrations, and relaxed with its cell in r²SCAN (our DFT code). The gap with vibrations is from one snapshot, so its difference from the gap at rest is noisy. A gap is at Γ. It passes over one filled level for every 20 anions, and up to as many empty ones that are spread over fewer than ten atoms. The optical permittivity is from r²SCAN in VASP.", "check_against_measurements": {"summary": "Barriers for holes were compared with 18 photoemission values from three groups, mostly of simple oxides on GaN. A change of insulator within one group's values was 0.63 eV off, against 1.03 eV for predicting no change, but among the metal oxides alone it was hardly better than predicting no change. Barriers for electrons failed the same check (1.6 eV off, no better than no change), and oxynitrides, the interface's own dipole and the other properties are unchecked.", "properties": {"barrier for holes": {"bar": "missed, with an error in a change of 0.63 eV, where 0.5 was allowed and predicting no change gives 1.03", "least_change_taken_as_resolved": "0.65 eV"}}, "failed": {"barrier for electrons": "an error in a change of 1.63 eV, against a bar of 0.50 and 1.60 for predicting no change"}}, "known_limit": "Against 12 measured cases on GaN and SiC, ten of this method's conduction edges were within about 0.8 eV, as often high as low. MgO's was about 3 eV too low, and that of an oxide of Al and Ti 1.5 eV too high. So a change in the barrier for electrons between insulators was no better than predicting none.", "caveats": ["By our own rule, a cell is partly crystallised if its cations' strongest Bragg peak is over half a perfect crystal's. Glassy ones have 0.15 to 0.4 of it, and some lie between.", "The hybrid's gaps of these glasses can miss those of real films by about 2 eV either way. Silica's is 9.9 eV against a measured 8.9 (Afanas'ev and Stesmans, 2000), and MgO's barriers on GaN are 2.3 eV for holes and 0.1 for electrons, against a measured 1.2 and 2.8 (Supardan and colleagues, 2019)."], "quench_ps": 13.8, "partly_crystallised": false, "density_g_cm3": 5.003, "optical_permittivity_zz": 4.444, "gap_ev": {"r2scan": 3.245, "hse06": 4.083, "dielectric_dependent_pbe0": 4.631, "dielectric_dependent_pbe0_with_vibrations": 4.491}, "cations": {"Y": {"anions_around": 6.579, "median_bond_angstrom": 2.33}, "Zr": {"anions_around": 5.737, "median_bond_angstrom": 2.106}}, "largest_force_left_ev_angstrom": 0.03, "structure_from_learned_potential": {"lattice_angstrom": [[11.335, 0.0, 0.0], [0.0, 11.335, 0.0], [0.0, 0.0, 11.335]], "sites_fractional": [["O", 0.1389, 0.2454, 0.0306], ["Y", 0.4631, 0.9726, 0.5331], ["Y", 0.3323, 0.8042, 0.2544], ["O", 0.8175, 0.828, 0.6912], ["N", 0.9421, 0.0519, 0.5869], ["O", 0.7765, 0.6097, 0.9922], ["O", 0.4869, 0.5651, 0.6357], ["Y", 0.3284, 0.4918, 0.2607], ["O", 0.0702, 0.731, 0.5958], ["O", 0.8952, 0.0327, 0.1098], ["Zr", 0.1005, 0.4359, 0.4874], ["O", 0.7047, 0.28, 0.3125], ["O", 0.7317, 0.3585, 0.9034], ["O", 0.7706, 0.043, 0.387], ["N", 0.5086, 0.5836, 0.9228], ["Y", 0.6516, 0.1947, 0.4784], ["O", 0.1062, 0.9075, 0.3924], ["O", 0.9878, 0.5713, 0.4244], ["Zr", 0.2075, 0.9063, 0.9509], ["O", 0.4006, 0.1631, 0.1031], ["O", 0.7547, 0.2973, 0.6327], ["Y", 0.8097, 0.6664, 0.2993], ["O", 0.9187, 0.5296, 0.1878], ["O", 0.0006, 0.1122, 0.3013], ["Zr", 0.5326, 0.2181, 0.1995], ["O", 0.9785, 0.4337, 0.6297], ["O", 0.4974, 0.8689, 0.1887], ["N", 0.8811, 0.2825, 0.1244], ["Zr", 0.9312, 0.2461, 0.6299], ["Zr", 0.548, 0.414, 0.9328], ["Y", 0.7387, 0.9636, 0.01], ["Zr", 0.6496, 0.4634, 0.6242], ["O", 0.9815, 0.7494, 0.2028], ["O", 0.9654, 0.4477, 0.9744], ["O", 0.7268, 0.534, 0.4767], ["O", 0.7241, 0.8155, 0.1967], ["O", 0.5899, 0.0802, 0.9193], ["Y", 0.4801, 0.7091, 0.7719], ["O", 0.8412, 0.7839, 0.4553], ["O", 0.7229, 0.6041, 0.7147], ["O", 0.8837, 0.8256, 0.9319], ["Zr", 0.2013, 0.8565, 0.5419], ["Y", 0.3037, 0.6, 0.9865], ["O", 0.1408, 0.4203, 0.3134], ["Zr", 0.0735, 0.0777, 0.4634], ["Zr", 0.8315, 0.1541, 0.2368], ["Y", 0.0553, 0.4249, 0.8119], ["O", 0.3983, 0.6463, 0.1509], ["Zr", 0.3008, 0.2206, 0.9725], ["Zr", 0.4735, 0.9558, 0.8777], ["O", 0.6721, 0.076, 0.1688], ["Y", 0.5813, 0.6979, 0.0884], ["O", 0.6175, 0.8774, 0.4584], ["O", 0.2571, 0.2745, 0.7898], ["Zr", 0.7612, 0.7208, 0.8501], ["Zr", 0.3638, 0.6318, 0.5068], ["O", 0.0695, 0.0179, 0.9225], ["N", 0.3578, 0.8227, 0.4567], ["O", 0.4719, 0.5763, 0.3781], ["N", 0.4602, 0.3539, 0.2808], ["Zr", 0.5983, 0.4486, 0.3435], ["Y", 0.0317, 0.9351, 0.2106], ["O", 0.3733, 0.3867, 0.9738], ["Zr", 0.7874, 0.4283, 0.0697], ["N", 0.2297, 0.0358, 0.5606], ["Y", 0.9589, 0.1717, 0.9687], ["O", 0.5378, 0.3501, 0.7608], ["Y", 0.1824, 0.104, 0.7423], ["Y", 0.682, 0.1918, 0.793], ["Zr", 0.0805, 0.6144, 0.2713], ["Y", 0.0564, 0.3792, 0.1423], ["Y", 0.3525, 0.4185, 0.7085], ["Y", 0.9459, 0.9447, 0.7805], ["N", 0.3137, 0.0491, 0.8909], ["O", 0.1434, 0.732, 0.9388], ["N", 0.6232, 0.8186, 0.9123], ["O", 0.2227, 0.5356, 0.809], ["Y", 0.9779, 0.6467, 0.0137], ["O", 0.204, 0.8998, 0.1318], ["N", 0.1611, 0.5541, 0.1202], ["Zr", 0.7788, 0.9294, 0.5361], ["N", 0.0089, 0.2303, 0.7809], ["N", 0.2606, 0.4809, 0.5435], ["O", 0.2365, 0.6501, 0.3524], ["O", 0.979, 0.6237, 0.7935], ["Y", 0.893, 0.6443, 0.5901], ["O", 0.5226, 0.0883, 0.3665], ["O", 0.3024, 0.7187, 0.6644], ["O", 0.0673, 0.2562, 0.5066], ["O", 0.6156, 0.3485, 0.0921], ["Zr", 0.6251, 0.9408, 0.2892], ["O", 0.8223, 0.0729, 0.8653], ["O", 0.4764, 0.9038, 0.7138], ["Zr", 0.1426, 0.6984, 0.7564], ["O", 0.6539, 0.062, 0.6192], ["O", 0.1449, 0.8868, 0.7537], ["O", 0.5609, 0.3633, 0.5069], ["O", 0.6743, 0.5534, 0.2089], ["O", 0.3653, 0.8037, 0.9182]]}, "structure_after_r2scan": {"lattice_angstrom": [[11.466, 0.361, 0.051], [0.361, 11.14, 0.146], [0.051, 0.146, 11.386]], "sites_fractional": [["O", 0.1343, 0.2463, 0.022], ["Y", 0.4511, 0.9731, 0.5265], ["Y", 0.3363, 0.8007, 0.258], ["O", 0.8238, 0.8304, 0.6918], ["N", 0.9377, 0.0597, 0.5867], ["O", 0.781, 0.6119, 0.9905], ["O", 0.4871, 0.5638, 0.6355], ["Y", 0.3255, 0.4893, 0.2647], ["O", 0.0716, 0.7342, 0.5985], ["O", 0.8916, 0.0324, 0.1112], ["Zr", 0.1065, 0.4371, 0.4906], ["O", 0.7067, 0.2817, 0.3164], ["O", 0.7375, 0.3554, 0.9059], ["O", 0.768, 0.0402, 0.3857], ["N", 0.514, 0.5796, 0.9244], ["Y", 0.6428, 0.1942, 0.4751], ["O", 0.108, 0.91, 0.3933], ["O", 0.9891, 0.5746, 0.4247], ["Zr", 0.2106, 0.9036, 0.9529], ["O", 0.39, 0.1718, 0.1109], ["O", 0.7544, 0.3005, 0.6297], ["Y", 0.8106, 0.6546, 0.3061], ["O", 0.9263, 0.5332, 0.1918], ["O", 0.9955, 0.1183, 0.3001], ["Zr", 0.5266, 0.2152, 0.1981], ["O", 0.9824, 0.4417, 0.6332], ["O", 0.4989, 0.8662, 0.1983], ["N", 0.8818, 0.285, 0.1284], ["Zr", 0.9306, 0.2561, 0.6299], ["Zr", 0.5526, 0.4049, 0.9307], ["Y", 0.7398, 0.9623, 0.0124], ["Zr", 0.6528, 0.4694, 0.6163], ["O", 0.9858, 0.7552, 0.1975], ["O", 0.9682, 0.4455, 0.9776], ["O", 0.7244, 0.5353, 0.466], ["O", 0.7246, 0.8102, 0.1963], ["O", 0.5821, 0.0828, 0.9135], ["Y", 0.4856, 0.707, 0.7684], ["O", 0.8387, 0.7811, 0.456], ["O", 0.715, 0.6127, 0.7104], ["O", 0.8787, 0.8256, 0.9298], ["Zr", 0.2014, 0.8575, 0.5463], ["Y", 0.3061, 0.5956, 0.9883], ["O", 0.1457, 0.4162, 0.3184], ["Zr", 0.0669, 0.0809, 0.4625], ["Zr", 0.826, 0.1539, 0.237], ["Y", 0.0638, 0.4183, 0.8169], ["O", 0.3977, 0.6437, 0.1489], ["Zr", 0.2977, 0.2202, 0.9696], ["Zr", 0.4752, 0.9555, 0.8734], ["O", 0.6688, 0.0749, 0.1697], ["Y", 0.5799, 0.6965, 0.0869], ["O", 0.6173, 0.8793, 0.4623], ["O", 0.247, 0.2778, 0.7848], ["Zr", 0.7625, 0.7221, 0.8468], ["Zr", 0.363, 0.6273, 0.5081], ["O", 0.0652, 0.0134, 0.9264], ["N", 0.3577, 0.8204, 0.4597], ["O", 0.4684, 0.5823, 0.3725], ["N", 0.4651, 0.354, 0.2865], ["Zr", 0.5983, 0.4502, 0.3386], ["Y", 0.0368, 0.9378, 0.2106], ["O", 0.3761, 0.3821, 0.9526], ["Zr", 0.7855, 0.4304, 0.064], ["N", 0.2281, 0.0371, 0.5588], ["Y", 0.952, 0.1758, 0.968], ["O", 0.5436, 0.3443, 0.7589], ["Y", 0.1787, 0.1044, 0.7419], ["Y", 0.6802, 0.1845, 0.7827], ["Zr", 0.0822, 0.6156, 0.2691], ["Y", 0.0552, 0.3726, 0.1509], ["Y", 0.3565, 0.4144, 0.7167], ["Y", 0.9461, 0.9465, 0.7819], ["N", 0.3105, 0.0495, 0.892], ["O", 0.1451, 0.7325, 0.9396], ["N", 0.6223, 0.8198, 0.9141], ["O", 0.2246, 0.5333, 0.8143], ["Y", 0.9786, 0.6478, 0.0144], ["O", 0.2084, 0.897, 0.132], ["N", 0.1655, 0.5459, 0.1219], ["Zr", 0.7758, 0.9292, 0.537], ["N", 0.006, 0.2287, 0.7806], ["N", 0.2636, 0.4781, 0.5485], ["O", 0.2327, 0.6524, 0.3525], ["O", 0.983, 0.6265, 0.7973], ["Y", 0.9028, 0.6485, 0.5952], ["O", 0.52, 0.0919, 0.3638], ["O", 0.302, 0.7166, 0.667], ["O", 0.0667, 0.2591, 0.5071], ["O", 0.6138, 0.3422, 0.0919], ["Zr", 0.6266, 0.9356, 0.2908], ["O", 0.8203, 0.0737, 0.8701], ["O", 0.4748, 0.9073, 0.7091], ["Zr", 0.1438, 0.6971, 0.7589], ["O", 0.6543, 0.065, 0.6219], ["O", 0.1448, 0.89, 0.752], ["O", 0.5626, 0.3714, 0.5058], ["O", 0.68, 0.5481, 0.2033], ["O", 0.3694, 0.802, 0.9157]]}, "run_times": ["r²SCAN and HSE06 on the channel's crystal in our DFT code (4 atoms): 11 s on 16 vCPUs (Intel Xeon).", "melt, quench and vibrations of the glass with PET-MAD, 6 runs (99 atoms): 1,512 to 1,624 s each on 4 vCPUs (AMD EPYC).", "r²SCAN relaxation of the glass in our DFT code, 6 runs (99 atoms): 198 to 818 s each on 16 vCPUs (AMD EPYC, Intel Xeon).", "levels of the glass in our DFT code, once with HSE06 and twice with dielectric-dependent PBE0, 6 runs (99 atoms): 198 to 499 s each on 16 vCPUs (AMD EPYC, Intel Xeon).", "melt and quench of the insulator on the channel with PET-MAD, 10 runs (285 atoms): 1,061 to 1,895 s each on 16 vCPUs (AMD EPYC).", "r²SCAN relaxation of the stack in our DFT code, 10 runs (375 atoms): 337 to 793 s each on 16 vCPUs (AMD EPYC, Intel Xeon)."]}